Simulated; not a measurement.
{"formula": "Ni8Au", "space_group": "I4/mmm", "property": "Mössbauer parameters", "of": {"nucleus": "197Au"}, "method": {"name": "r²SCAN", "program": "dft", "known_error": "Those of linear gold(I) were 11 to 38% too small, and those of square-planar gold(III) up to 1.9 mm/s off, most of all where the measured one is near zero. These runs use the DFT code's usual PAW data, as the ground state did."}, "notes": ["The hyperfine field rests on the calculated magnetic order, leaves out its orbital and dipolar parts, which can be as large, and isn't given as a value. It has hardly been tested at this nucleus, and may be several times off.", "Spin–orbit coupling is left out, which can move the gradients at and beside Au. In our tests it moved some heavy elements' by next to nothing, and Bi's in Bi₂Se₃ by over half.", "The gradients are those of the magnetic state, whose order, uneven filling of the orbitals or slight distortion can give a site a gradient or an asymmetry that the structure's symmetry forbids.", "The line was fitted to shifts from −1.47 to +2.45 mm/s, so one outside that range may be further off.", "The remaining notes are on the crystal's structure and ground state.", "r²SCAN can give a metal moments that are too large, or that the real one lacks, and can choose the wrong order."], "structure": {"cell": {"a": 7.58, "c": 3.547}, "sites": [["Ni", "8h", 0.325, 0.325, 0], ["Ni", "8i", 0.3408, 0, 0], ["Au", "2a", 0, 0, 0]], "relaxed_in": "r²SCAN", "starting_structure": "a guess, made by putting other elements into a known structure and scaling its cell"}, "values": {"sites": {"Au": {"isomer_shift_mm_per_s": null, "quadrupole_splitting_mm_per_s": 0.39, "Vzz_1e21_V_per_m2": 3.68, "asymmetry": 0, "Vzz_axis": "along c", "contact_hyperfine_field_T": null}}}, "ground_state": {"method": "r²SCAN", "program": "dft", "energy_above_hull_meV_per_atom": 59, "magnetic_order": "ferromagnetic"}, "notes_on_the_results": {"notes": ["The parameters are for atoms at rest. Velocities are for the γ ray of 77.3 keV. The splitting has the sign of eQVzz, for the ground level's tabulated quadrupole moment Q of +547 mb (Stone, IAEA, INDC(NDS)-0833, 2021).", "At Au the isomer shift comes out as +3.66 mm/s.", "At Au the calculation gives a contact hyperfine field of −58.4 T, counted as positive along the crystal's net spin moment.", "By Löwdin's projections in the DFT code, Au's d orbitals hold 9.65 electrons, and dxy + dx²−y² − (dxz + dyz)/2 − dz² is −0.01, with z along the axis of Vzz. These counts move charge from anions to cations, so they compare only between sites with like neighbours, and to about 0.03 electron. A positive imbalance makes Vzz more positive, but uneven p orbitals, which aren't counted, often outweigh it.", "The isomer shift is against a source in Pt, from the density at the nucleus by a straight line that is fitted to the measured shifts of 12 sites. It misses those by nearly a fifth of their range, so the shift isn't given as a value."]}, "run_times": {"this_property": ["r²SCAN single point with electric field gradients (9 atoms, 3,993 k-points, spin-polarised): 66 s on 16 vCPUs (Intel Xeon).", "r²SCAN single point with electric field gradients on a coarser k-mesh as a check (9 atoms, 2,187 k-points, spin-polarised): 2.6 min on 4 vCPUs (Intel Xeon).", "r²SCAN single point (9 atoms, 1,029 k-points, spin-polarised): 2.5 min on 4 vCPUs (AMD EPYC).", "Together these used 38 vCPU-minutes."]}}